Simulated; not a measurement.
{"formula": "ZrTi2Pt9", "space_group": "P4/mmm", "property": "optical response and colour of a metal", "method": {"name": "r²SCAN", "program": "dft", "known_error": "In our tests on 21 metals, its reflectance near 633 nm missed the measured one by 4 percentage points in the median, but by 19 to 28 in copper, TiN and AuAl₂, and in an earlier test by 38 in VN."}, "notes": ["The spectrum is that of independent particles, without local fields or spin–orbit coupling. The free electrons' damping isn't calculated, but taken as 0.1 eV. The transitions between bands are smeared by 0.1 eV, and their lifetimes, which would smooth peaks and dips, are left out.", "A reflectance is a flat surface's at normal incidence, and the colour is that of its mirror reflection in daylight. They and ε are means over polarisations. The film is free-standing and has that mean ε, and the sunlight is AM1.5G. The sphere is far smaller than the wavelength, and a value for a range is a mean over photon energy.", "The lowest plasmon is taken as the first energy at which ε₁ rises through zero with an ε₂ under 2, or under 5 if that zero is sharp."], "structure": {"cell": {"a": 3.956, "c": 11.864}, "sites": [["Zr", "1a", 0, 0, 0], ["Ti", "2g", 0, 0, 0.3361], ["Pt", "1c", 0.5, 0.5, 0], ["Pt", "2e", 0, 0.5, 0.5], ["Pt", "2h", 0.5, 0.5, 0.3363], ["Pt", "4i", 0, 0.5, 0.1728]], "relaxed_in": "r²SCAN", "starting_structure": "a calculated one from the Alexandria database"}, "values": {"unscreened_plasma_energy_of_free_electrons_eV": 2.05, "least_unscreened_plasma_energy_over_polarisations_eV": 1.8, "polarisation_of_plasmon_and_onset": "across c", "lowest_plasmon_eV": null, "interband_onset_eV": null, "reflectance_percent": {"450 nm": 62, "550 nm": 62, "633 nm": 60, "650 nm": 60}, "permittivity_at_633_nm": {"ε1": 24, "ε2": 41}, "interband_ε2": {"0.5 eV": 15, "0.75 eV": 19, "1 eV": 35, "1.25 eV": 31, "1.5 eV": 28, "2 eV": 42, "3 eV": 35, "5 eV": 8.6}, "colour_CIELAB": {"L*": 83, "a*": 0, "b*": 0, "C*": 0}, "sunlight_absorbed_by_an_opaque_piece_percent": 41, "daylight_through_a_10_nm_film_percent": 9, "width_of_hyperbolic_range_eV": 0.0, "absorption_of_a_small_sphere_in_water_um2_per_um3": {"400 to 700 nm": 6.2, "700 to 1350 nm": 2.2}, "mean_interband_ε2_from_800_to_2500_nm": 27}, "ground_state": {"method": "r²SCAN", "program": "dft", "energy_above_hull_meV_per_atom": 12, "magnetic_order": "none"}, "notes_on_the_results": {"notes": ["The free electrons' plasma energy is 2.05 eV (2.2 across c and 1.8 along c). The plasmon is given for light polarised across c, where the crystal conducts best. That polarisation's ε₁ first rises through zero at 0.35 eV, but with an ε₂ of 36 that is too damped to count as a plasmon. That polarisation has no plasmon up to 24 eV.", "Up to 8 eV, the mean ε₂ of the transitions between bands has local peaks of 35 at 1.1 eV and 44 at 2.1 eV. For light polarised across c, the ε₂ of the transitions between bands is already over 1 at 0.3 eV, the lowest energy that is looked at, so no onset is given.", "The absorption of a small sphere of it in water has no strong, clear peak between 0.5 and 5 eV, but rises to 61 μm² per μm³ by 5 eV. The sphere's plasmon needs ε₁ near −3.5 and a small ε₂.", "From 2.82 eV to 2.90 eV, ε₁ is negative for one polarisation and positive for another. But to count as hyperbolic it has to be larger in size than ε₂ in both, and no such range is 0.05 eV wide. Within that stretch it comes nearest at 2.86 eV, where ε is −1.7 + 37i across c and 1.6 + 36i along c."]}, "run_times": {"this_property": ["r²SCAN single point with independent-particle optics (12 atoms, 324 k-points, 162-point k-mesh for the optics, 218 bands, k·p interpolation between the k-points): 3.5 min on 4 vCPUs (AMD EPYC)."]}}